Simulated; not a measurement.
{"formula": "Y5AsSe4", "space_group": "Immm", "property": "plasma frequency and Fermi velocity", "method": {"name": "r²SCAN", "program": "The DFT code and BoltzTraP2 26.3.1", "known_error": "In our tests on 28 metals, its plasma frequencies missed the measured ones by 13% in the median and were mostly too high, most of all in the magnets Fe and FeSn, at 1.7 and 2.6 times the measured."}, "notes": ["BoltzTraP2 interpolated the bands from 1104 irreducible k-points. The sums over the Fermi surface are at 300 K, without spin–orbit coupling. The plasma frequency is Drude's, unscreened. All electrons are taken to have one mean free path λ, which isn't calculated. Correlations that make electrons heavier are left out."], "structure": {"cell": {"a": 4.084, "b": 5.768, "c": 20.413}, "sites": [["Y", "2a", 0, 0, 0], ["Y", "4i", 0, 0, 0.2008], ["Y", "4i", 0, 0, 0.4032], ["As", "2d", 0.5, 0, 0.5], ["Se", "4j", 0.5, 0, 0.1009], ["Se", "4j", 0.5, 0, 0.3007]], "relaxed_in": "r²SCAN", "starting_structure": "a calculated one from the Alexandria database"}, "values": {"plasma_frequency_eV": 5.44, "rms_fermi_velocity_1e5_m_per_s": 7.68, "resistivity_times_mean_free_path_1e-16_ohm_m2": 13.6, "lowest_plasma_frequency_eV": 5.17, "highest_plasma_frequency_eV": 5.91, "resistivity_times_mean_free_path_along_best_axis_1e-16_ohm_m2": 11.9, "resistivity_times_mean_free_path_along_worst_axis_1e-16_ohm_m2": 14.7}, "ground_state": {"method": "r²SCAN", "program": "dft", "energy_above_hull_meV_per_atom": 7, "magnetic_order": "none"}, "notes_on_the_results": {"notes": ["The plasma frequency is 5.91 eV along b, 5.21 along c and 5.17 along a, with a root mean square of 5.44. On their own k-mesh, these sums have 0.46 states per eV and atom at the Fermi level.", "The resistivity times λ is 11.9 × 10⁻¹⁶ Ω m² along b, 14.6 along a and 14.7 along c, with a harmonic mean of 13.6."]}, "run_times": {"this_property": ["r²SCAN single point with band energies, 7 runs (10 atoms, 240 k-points): from 12 s (bands at 320 k-points) to 44 s (bands at 1,104 k-points) on 16 vCPUs (AMD EPYC), summing to 2.6 min.", "BoltzTraP2, band interpolation and Boltzmann transport, 4 runs (10 atoms, 7 bands): from 9 s (65 irreducible k-points) to 15 s (1,104 irreducible k-points) on 4 vCPUs (AMD EPYC), summing to 45 s.", "Together these used 45 vCPU-minutes."]}}